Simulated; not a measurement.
{"formula": "SiAsS", "space_group": "P-1", "property": "Seebeck coefficient against doping and temperature", "of": {"carriers": "electrons"}, "method": {"name": "Boltzmann equation at a constant relaxation time, on r²SCAN's bands with spin–orbit coupling and without rVV10", "program": "The DFT code and BoltzTraP2 26.3.1", "known_error": "In our only tests with gaps over 1 eV in r²SCAN, on three oxides and TiCoSb, whose gaps reach 2.2 eV, it fell short of all 14 measured coefficients, typically by a third."}, "notes": ["BoltzTraP2 interpolated the bands from 637 k-points that symmetry leaves distinct, and misses further points near the edges by about 1 meV.", "Each mass is that of one parabolic band with as many electrons and the same conductivity or Seebeck coefficient.", "The values without an axis are for grains of all orientations side by side. In so low a symmetry the axes are the conductivity's principal ones, which are found anew at each doping and temperature.", "While one sign of carrier conducts, the coefficient depends on how the relaxation time changes with energy, and not on its length. The second set of values has scattering in proportion to the density of states, which in doped crystals missed measurements by more, nearly always falling short, and sometimes had the wrong sign.", "Doping only moves the Fermi level in the static crystal's bands, which is crude at 10²¹ per cm³. Phonon drag and polarons are left out, and whether the crystal can be so doped or so heated isn't calculated.", "The remaining notes are on the crystal's structure and ground state.", "The gap in r²SCAN+rVV10 is typically 20 to 30% too narrow, by our tests."], "caution": "Some of these results are doubtful; see the notes after them.", "values": {"net_doping_per_cm3": [1e+18, 1e+19, 1e+20, 1e+21], "seebeck_coefficient_microvolt_per_K": {"300 K": [-532, -335, -152, -40], "600 K": [-622, -424, -232, -84], "900 K": [-679, -481, -287, -124]}, "seebeck_coefficient_with_scattering_by_density_of_states_microvolt_per_K": {"300 K": [-482, -286, -109, -21], "600 K": [-568, -370, -180, -41], "900 K": [-619, -422, -228, -67]}, "seebeck_coefficient_by_axis_microvolt_per_K": {"best conducting": {"300 K": [-528, -332, -148, -37], "600 K": [-615, -417, -225, -80], "900 K": [-671, -473, -279, -118]}, "second": {"300 K": [-528, -332, -150, -43], "600 K": [-623, -426, -235, -91], "900 K": [-685, -488, -294, -132]}, "third": {"300 K": [-560, -363, -176, -41], "600 K": [-646, -448, -252, -86], "900 K": [-694, -497, -300, -126]}}, "conductivity_over_relaxation_time_1e18_per_ohm_m_s": {"300 K": [0.043, 0.43, 4.1, 31], "600 K": [0.039, 0.38, 3.7, 30], "900 K": [0.035, 0.35, 3.4, 29]}, "conductivity_over_relaxation_time_by_axis_1e18_per_ohm_m_s": {"best conducting": {"300 K": [0.074, 0.73, 7.0, 47], "600 K": [0.064, 0.63, 6.1, 46], "900 K": [0.056, 0.55, 5.4, 44]}, "second": {"300 K": [0.042, 0.42, 4.0, 31], "600 K": [0.037, 0.37, 3.6, 31], "900 K": [0.034, 0.34, 3.4, 30]}, "third": {"300 K": [0.013, 0.13, 1.4, 15], "600 K": [0.015, 0.15, 1.5, 14], "900 K": [0.015, 0.15, 1.5, 14]}}, "undoped_seebeck_coefficient_microvolt_per_K": {"900 K": -209}, "undoped_seebeck_coefficient_with_scattering_by_density_of_states_microvolt_per_K": {"900 K": -179}, "undoped_seebeck_coefficient_by_axis_microvolt_per_K": {"best conducting": {"900 K": -359}, "second": {"900 K": -6}, "third": {"900 K": -159}}, "undoped_conductivity_over_relaxation_time_1e18_per_ohm_m_s": {"900 K": 0.00085}, "undoped_conductivity_over_relaxation_time_by_axis_1e18_per_ohm_m_s": {"best conducting": {"900 K": 0.0012}, "second": {"900 K": 0.00073}, "third": {"900 K": 0.00061}}, "undoped_carriers_of_each_sign_per_cm3": {"900 K": 1.5e+16}, "fermi_level_above_the_conduction_band_bottom_eV": {"300 K": [-0.1, -0.03, 0.04, 0.23], "600 K": [-0.25, -0.13, 0.0, 0.22], "900 K": [-0.43, -0.25, -0.06, 0.2]}, "conductivity_mass_in_electron_masses": {"300 K": [0.66, 0.66, 0.68, 0.91], "600 K": [0.73, 0.73, 0.75, 0.93], "900 K": [0.81, 0.81, 0.83, 0.96]}, "seebeck_mass_in_electron_masses": {"300 K": [1.3, 1.3, 1.3, 1.3], "600 K": [1.3, 1.3, 1.4, 1.5], "900 K": [1.4, 1.4, 1.4, 1.6]}, "highest_power_factor_over_relaxation_time_1e10_W_per_m_K2_s": {"300 K": 9.5, "600 K": 24, "900 K": 45}, "doping_at_that_power_factor_per_cm3": {"300 K": 1e+20, "600 K": 3e+20, "900 K": 1e+21}, "seebeck_coefficient_at_that_power_factor_microvolt_per_K": {"300 K": -144, "600 K": -147, "900 K": -124}, "gap_of_these_bands_eV": 1.51}, "structure": {"cell": {"a": 4.395, "b": 5.847, "c": 6.075, "alpha": 66.33, "beta": 78.28, "gamma": 89.91}, "sites": [["Si", "2i", 0.0006, 0.2602, 0.4987], ["As", "2i", 0.4016, 0.0789, 0.3075], ["S", "2i", 0.1311, 0.3933, 0.7529]], "relaxed_in": "r²SCAN+rVV10", "starting_structure": "a calculated one from the Alexandria database"}, "ground_state": {"method": "r²SCAN+rVV10", "program": "dft", "energy_above_hull_meV_per_atom": 67, "magnetic_order": "none"}, "notes_on_the_results": {"notes": ["The bands have a gap of 1.51 eV, against a gap of 1.51 eV without spin–orbit coupling.", "Within 0.3 eV of their bottom, the conduction bands have minima at a point near k = (0.17, −0.01, 0.39) (2 valleys) and at the zone-boundary point k = (0, 0, 0.5) (one valley, 0.30 eV higher). Here k is in the reciprocal axes of the conventional cell. Valleys with a barrier of under 15 meV between them count as one.", "The undoped values hang on the gap, and the coefficient above all on the assumption that electrons and holes have the same relaxation time. At 900 K they hold only for a perfect crystal, since a real one's defects can outnumber so few carriers. At 300 and 600 K the gap is too wide for the sums to give them.", "The highest power factor is sought among the dopings of 10¹⁷ to 10²¹ per cm³ that give the coefficient the carriers' own sign, and leave the Fermi level within 0.5 eV of the gap. At 900 K it is still rising at one of those limits."]}, "run_times": {"this_property": ["r²SCAN single point, 2 runs (6 atoms): 6 s (80 k-points) and 15 s (300 k-points) on 4 vCPUs (Intel Xeon).", "r²SCAN single point with band energies (6 atoms, 80 k-points, bands at 246 k-points): 7 s on 16 vCPUs (AMD EPYC).", "r²SCAN single point with band energies, 2 runs (6 atoms, 80 k-points): 7 s (bands at 38 k-points) and 10 s (bands at 15 k-points) on 4 vCPUs.", "r²SCAN+SOC single point with band energies, 3 runs (6 atoms, 80 k-points): from 9 s (bands at 214 k-points) to 16 s (bands at 151 k-points) on 16 vCPUs (AMD EPYC), summing to 40 s.", "BoltzTraP2, band interpolation and Boltzmann transport (6 atoms, 4 bands, 637 irreducible k-points): 10 s on 4 vCPUs (AMD EPYC).", "BoltzTraP2, band interpolation and search for valleys (6 atoms, 4 bands, 637 irreducible k-points): 10 s on 4 vCPUs (AMD EPYC).", "Together these used 16 vCPU-minutes."]}}